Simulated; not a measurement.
{"formula": "CsLiFe2Cl8", "space_group": "C2/m", "property": "band gap", "method": {"name": "HSE06, without phonons or spin–orbit coupling", "program": "dft", "known_error": "In our tests on 44 magnetic insulators of 3d metals, HSE06 missed the measured gap, mostly an edge of absorption, by 0.7 eV on average, and was usually too wide."}, "notes": ["Whether the gap is direct is judged in the zone of the magnetic cell, which is twice as large as the crystal's primitive cell and folds its bands.", "Excitations within a partly filled d shell can absorb light far below this gap.", "The remaining notes are on the crystal's structure and ground state.", "r²SCAN+U+rVV10 can choose the wrong magnetic order, or give one to a crystal that really has none."], "values": {"band_gap_eV": 3.54, "gap_type": "indirect", "least_direct_gap_eV": 3.59, "sizes_of_the_largest_moments_within_atomic_spheres_μB": {"Fe": 3.94, "Cl": 0.15}}, "structure": {"cell": {"a": 10.181, "b": 7.153, "c": 9.5, "beta": 102.24}, "sites": [["Cs", "2a", 0, 0, 0], ["Li", "2c", 0, 0, 0.5], ["Fe", "4i", 0.4033, 0, 0.7005], ["Cl", "4i", 0.2454, 0, 0.5035], ["Cl", "4i", 0.3281, 0, 0.9022], ["Cl", "8j", 0.0354, 0.2525, 0.701]], "relaxed_in": "r²SCAN+U+rVV10 (U = 2.5 eV on Fe)", "starting_structure": "a calculated one from the Alexandria database"}, "ground_state": {"method": "r²SCAN+U+rVV10", "program": "dft", "energy_above_hull_meV_per_atom": 33, "band_gap_eV": 2.64, "magnetic_order": "antiferromagnetic"}, "run_times": {"this_property": ["HSE06 single point with band energies (24 atoms, 12 k-points, bands at 5 k-points, spin-polarised): 51 s on 32 vCPUs (Intel Xeon)."]}}